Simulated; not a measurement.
{"formula": "La3NTeSe", "space_group": "P2_1/m", "property": "optical response and colour of a metal", "method": {"name": "r²SCAN+rVV10", "program": "dft", "known_error": "In our tests on 21 metals, its reflectance near 633 nm missed the measured one by 4 percentage points in the median, but by 19 to 28 in copper, TiN and AuAl₂, and in an earlier test by 38 in VN."}, "notes": ["The spectrum is that of independent particles, without local fields or spin–orbit coupling. The free electrons' damping isn't calculated, but taken as 0.1 eV. The transitions between bands are smeared by 0.1 eV, and their lifetimes, which would smooth peaks and dips, are left out.", "A reflectance is a flat surface's at normal incidence, and the colour is that of its mirror reflection in daylight. They and ε are means over polarisations. The film is free-standing and has that mean ε, and the sunlight is AM1.5G. The sphere is far smaller than the wavelength, and a value for a range is a mean over photon energy. The dip is the lowest clear local minimum from 390 to 750 nm, and its place is only rough.", "r²SCAN+rVV10 misplaces the f levels of La, so the transitions from or to them are unreliable.", "The lowest plasmon is taken as the first energy at which ε₁ rises through zero with an ε₂ under 2, or under 5 if that zero is sharp. The strongest peak of energy loss can lie far higher."], "values": {"unscreened_plasma_energy_of_free_electrons_eV": 1.44, "least_unscreened_plasma_energy_over_polarisations_eV": 1.12, "polarisation_of_plasmon_and_onset": "in the direction in which the crystal conducts best", "lowest_plasmon_eV": 1.65, "interband_onset_eV": null, "width_of_clear_window_above_plasmon_eV": 0.0, "reflectance_percent": {"450 nm": 21, "550 nm": 18, "633 nm": 15, "650 nm": 15}, "permittivity_at_633_nm": {"ε1": 2.9, "ε2": 2.7}, "dip_in_reflectance": {"wavelength_nm": 620, "reflectance_percent": 15}, "interband_ε2": {"0.5 eV": 39, "0.75 eV": 25, "1 eV": 11, "1.25 eV": 7.5, "1.5 eV": 5.1, "2 eV": 2.6, "3 eV": 3.8, "5 eV": 8.0}, "colour_CIELAB": {"L*": 49, "a*": -5, "b*": -7, "C*": 9}, "sunlight_absorbed_by_an_opaque_piece_percent": 66, "daylight_through_a_10_nm_film_percent": 71, "width_of_hyperbolic_range_eV": 0.0, "absorption_of_a_small_sphere_in_water_um2_per_um3": {"400 to 700 nm": 11, "700 to 1350 nm": 17}, "mean_interband_ε2_from_800_to_2500_nm": 16}, "structure": {"cell": {"a": 9.161, "b": 4.233, "c": 9.539, "beta": 99.8}, "sites": [["La", "2e", 0.0778, 0.25, 0.35], ["La", "2e", 0.3367, 0.25, 0.9893], ["La", "2e", 0.6139, 0.25, 0.3397], ["N", "2e", 0.5851, 0.25, 0.1007], ["Te", "2e", 0.671, 0.25, 0.7107], ["Se", "2e", 0.1544, 0.25, 0.67]], "relaxed_in": "r²SCAN+rVV10", "starting_structure": "a calculated one from the Alexandria database"}, "ground_state": {"method": "r²SCAN+rVV10", "program": "dft", "energy_above_hull_meV_per_atom": 76, "magnetic_order": "none"}, "notes_on_the_results": {"notes": ["The free electrons' plasma energy is 1.44 eV (1.8 along b, 1.4 perpendicular to the bc plane and 1.1 along c). The plasmon is given for light polarised in the direction in which the crystal conducts best. That polarisation's ε₁ first rises through zero at 0.46 eV, but with an ε₂ of 51 that is too damped to count as a plasmon. The lowest zero that is sharp, or has little loss, is the plasmon at 1.65 eV.", "Up to 8 eV, the mean ε₂ of the transitions between bands has a local peak of 8.2 at 5.3 eV. For light polarised in the direction in which the crystal conducts best, the ε₂ of the transitions between bands is already over 1 at 0.3 eV, the lowest energy that is looked at, so no onset is given. It is over 1 at the plasmon, so no clear window, in which it would stay under 1, opens there.", "At 633 nm, depending on the polarisation, the reflectance runs from 13 to 18%, a contrast of 5 points.", "Between 0.5 and 5 eV, a small sphere of it in water absorbs with its most prominent peak at 1.47 eV, where its cross-section for each volume is 30 μm² per μm³ and ε is −2.5 + 2.8i for the polarisation that absorbs most. By 5 eV that cross-section has risen further, to 37. The sphere's plasmon needs ε₁ near −3.5 and a small ε₂.", "From 0.51 eV to 1.72 eV, ε₁ is negative for one polarisation and positive for another, and that is the widest of several such stretches. But to count as hyperbolic it has to be larger in size than ε₂ in both, and no such range is 0.05 eV wide. Within that stretch it comes nearest at 1.08 eV, where ε is −11 + 10i along b and 7.5 + 8.3i at 5° from c."]}, "run_times": {"this_property": ["r²SCAN+rVV10 single point with independent-particle optics (12 atoms, 160 k-points, 80-point k-mesh for the optics, 242 bands, k·p interpolation between the k-points): 78 s on 16 vCPUs (AMD EPYC)."]}}